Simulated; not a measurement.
{"formula": "Bi3Al5O12", "space_group": "Ia-3d", "property": "elastic stiffness", "method": {"name": "r²SCAN, from the stresses under strains of about 1% with the atoms relaxed, at 0 K", "program": "dft", "known_error": "In our tests of r²SCAN on semiconductors and insulators without moments, the bulk modulus was typically 6% from the measured one (167 crystals), and the shear modulus 4%, mostly too high (57)."}, "notes": ["The constants are the independent ones, in Voigt's notation.", "The first three moduli are a polycrystal's, as Hill's means of Reuss's and Voigt's bounds, and they give the sound speeds and the Debye temperature. The hydrostatic bulk modulus is a single crystal's, in the limit of zero pressure. The minimum conductivity is Cahill's estimate of what vibrations alone would carry in the same solid fully disordered, at high temperature, and isn't the crystal's.", "An elastically stable crystal can still have unstable vibrations.", "The values leave out spin–orbit coupling.", "The remaining notes are on the crystal's structure and ground state.", "With spin–orbit coupling a gap in r²SCAN is usually too narrow, so it needn't be nearer the real one than the gap without."], "caution": "The crystal's structure or ground state is in some doubt; see the notes after the results.", "structure": {"cell": {"a": 12.269}, "sites": [["Bi", "24c", 0.125, 0, 0.25], ["Al", "16a", 0, 0, 0], ["Al", "24d", 0.375, 0, 0.25], ["O", "96h", 0.0343, 0.0464, 0.6468]], "relaxed_in": "r²SCAN", "starting_structure": "a calculated one from the Alexandria database"}, "values": {"bulk_modulus_GPa": 174, "shear_modulus_GPa": 87.6, "young_modulus_GPa": 225, "poisson_ratio": 0.28, "elastically_stable": true, "elastic_constants_GPa": {"C11": 301, "C12": 110, "C44": 82.5}, "density_g_per_cm3": 6.86, "hydrostatic_bulk_modulus_GPa": 174, "bulk_modulus_bounds_GPa": [174, 174], "shear_modulus_bounds_GPa": [87.3, 87.8], "universal_anisotropy_index": 0.02, "bulk_over_shear_modulus": 1.98, "young_moduli_along_x_y_z_GPa": [243, 243, 243], "linear_compressibilities_along_x_y_z_per_TPa": [1.92, 1.92, 1.92], "longitudinal_sound_speed_km_per_s": 6.51, "transverse_sound_speed_km_per_s": 3.57, "mean_sound_speed_km_per_s": 3.98, "debye_temperature_K": 525, "minimum_lattice_thermal_conductivity_W_per_m_K": 1.5}, "ground_state": {"method": "r²SCAN", "program": "dft", "energy_above_hull_meV_per_atom": 59, "magnetic_order": "none"}, "notes_on_the_results": {"notes": ["The remaining notes are on the crystal's structure and ground state.", "The ground state's band edges weren't searched for again with spin–orbit coupling, so its gap with that may be too wide.", "Without spin–orbit coupling, a wide gap in r²SCAN of an oxide of Bi is typically within about 10% of the measured edge of absorption."]}, "run_times": {"this_property": ["r²SCAN relaxation in a fixed cell for the elastic constants, 3 runs (80 atoms, 3×3×3 k-mesh): from 17 s (2 steps) to 63 s (7 steps) on 16 vCPUs (AMD EPYC), summing to 2.3 min."]}}